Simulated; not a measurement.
{"formula": "Bi6MgO8(SO4)2", "space_group": "C2", "property": "point defect", "of": {"defect": "Fe on Mg's site"}, "method": {"name": "HSE06 supercell at one k-point, with the atoms held where r²SCAN left them after a search in PBEsol, and corrected for its size", "program": "VASP 6.6.1, with our DFT code for the band gap and the permittivities, and pydefect 0.10.1 for the correction", "known_error": "Twelve levels of V to Ni in five semiconductors, none an oxide or halide, lay 0.2 eV too near the valence band on average and up to 0.75."}, "notes": ["Charges from +2 to −4 were calculated, in a supercell of 75 atoms whose images lie 11.3 Å apart. There, at one mean-value k-point, away from Γ, VASP relaxed 41 defect structures with PBEsol, and then, with r²SCAN, the best at each charge that the defect held. A relaxation stops, often at its first step in the second functional, once it is predicted to gain under 4 meV more in the first or 8 meV in the second, and that gain is counted. One that runs out of steps may have up to 50 meV left. The size correction (after Kumagai and Oba) uses a static permittivity of 13 to 28 by axis.", "An electron that might trap itself beside it wasn't sought. Only the nearest neighbours are listed, so longer bonds may be left out.", "In such a compound of Bi, HSE06's gap may be too wide as well as too narrow, and the levels' depths err with it.", "The remaining notes are on the crystal's structure and ground state.", "With spin–orbit coupling a gap in r²SCAN is usually too narrow, so it needn't be nearer the real one than the gap without."], "caution": "Some of these results are doubtful; see the notes after them.", "structure": {"cell": {"a": 15.557, "b": 5.543, "c": 11.347, "beta": 131.85}, "sites": [["Bi", "4c", 0.0221, 0, 0.6947], ["Bi", "4c", 0.1535, 0.5054, 0.6457], ["Bi", "4c", 0.1608, 0.5787, 0.9906], ["Mg", "2a", 0, 0.9898, 0], ["S", "4c", 0.142, 0.4674, 0.2733], ["O", "2b", 0, 0.2774, 0.5], ["O", "2b", 0, 0.7558, 0.5], ["O", "4c", 0.0696, 0.4965, 0.3145], ["O", "4c", 0.093, 0.9313, 0.9436], ["O", "4c", 0.1061, 0.2437, 0.1776], ["O", "4c", 0.1192, 0.6775, 0.1723], ["O", "4c", 0.1622, 0.7286, 0.8111], ["O", "4c", 0.1729, 0.2339, 0.8141], ["O", "4c", 0.2348, 0.9551, 0.5871]], "relaxed_in": "r²SCAN", "starting_structure": "a guess, made by putting other elements into another crystal's structure, and relaxing or resizing it with learned potentials"}, "values": {"host_band_gap_eV": 4.3, "stable_charges": [1, 0], "transition_levels": [{"charges": "+1/0", "above_valence_band_eV": 2.09, "below_conduction_band_eV": 2.22}]}, "ground_state": {"method": "r²SCAN", "program": "our DFT code", "energy_above_hull_meV_per_atom": 0, "magnetic_order": "none"}, "notes_on_the_results": {"notes": ["VASP then ran HSE06 on five of the defect's structures and on the perfect cell, with the atoms held. Those are the states that were stable in r²SCAN or might become so, with any other spin that lay lowest in PBEsol but that neither of the two could hold, and the hybrid hasn't tested any other charge. The valence-band top is the perfect cell's highest level, moved by r²SCAN's step from its k-point to the true top, and the gap of 4.3 eV is HSE06's by our DFT code. These values leave out spin–orbit coupling, which narrows the ground state's gap by 0.33 eV.", "As the Fermi level rises through the gap, the defect's charge goes from +1 to 0. (+1/0) lies 2.09 eV above the valence-band top and 2.22 eV below the conduction-band bottom. No negative state was found to be stable in the gap.", "Counting from the valence-band top, the study from r²SCAN's energies, in the same gap, has (+2/+1) at 0.67 eV; (+1/0) at 2.43 eV.", "At a charge of 0, with four unpaired electrons and 95% of the atoms' spin on one Fe, it has 4 O at 1.92 to 2.16 Å, where Mg had 6 O at 1.96 to 2.33 Å (of which 2 O are now 2.58 Å away). At a charge of +1, with five unpaired electrons and 87% of the atoms' spin on one Fe, it has 4 O at 1.83 to 1.97 Å, where Mg had 6 O at 1.96 to 2.33 Å (of which 2 O are now 2.72 Å away).", "At a charge of −3 and −4 at least one starting structure didn't settle, or rearranged the whole cell, and is left out. Where Fe has a partly filled d or f shell, its levels are less sure, since its structures and spins come from semilocal functionals, and a hybrid too can misplace such a shell.", "The remaining notes are on the crystal's structure and ground state.", "Without spin–orbit coupling, a wide gap in r²SCAN of an oxide of Bi is typically within about 10% of the measured edge of absorption."]}, "run_times": {"this_property": ["Our DFT code, r²SCAN single point (25 atoms, 24 k-points): 19 s on 4 vCPUs (Intel Xeon).", "Our DFT code, HSE06 single point with band energies (25 atoms, 24 k-points, bands at 1 k-point): 2.5 min on 16 vCPUs (Intel Xeon).", "Our DFT code, r²SCAN single point with band energies (25 atoms, 72 k-points, bands at 4 k-points): 15 s on 16 vCPUs (Intel Xeon).", "Our DFT code, r²SCAN DFPT Γ-point phonons, permittivity and Born charges with their ground state (25 atoms, 24 k-points, further k-points of its own for the field's response): 2.3 min on 16 vCPUs (Intel Xeon).", "pydefect, finite-size charge corrections, 46 runs: 2 to 4 s each on 4 vCPUs, summing to 1.8 min.", "Its runs, timed or not, include those on the perfect crystal, and the semilocal search for the defect's structures."]}}